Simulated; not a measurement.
{"formula": "Tl2CdSnS4", "space_group": "I-42m", "property": "electric field gradients and quadrupole couplings", "method": {"name": "r²SCAN+rVV10", "program": "dft", "known_error": "In our tests on 74 crystals, 83 quadrupole couplings of various elements lay typically 10% from the measured ones, and within 25% four times in five, though small ones can be far off."}, "notes": ["The gradients are for atoms at rest. Vzz is the tensor's principal value of largest size. A coupling is the size of eQVzz/h, for the isotope's tabulated quadrupole moment Q (Stone, IAEA, INDC(NDS)-0833, 2021).", "Spin–orbit coupling is left out, which can move the gradients at and beside Tl and Sn. In our tests it moved some heavy elements' by next to nothing, and Bi's in Bi₂Se₃ by over half.", "We haven't compared a gradient at Tl with measurement, so the known error doesn't cover it.", "The remaining notes are on the crystal's structure and ground state.", "Without spin–orbit coupling, a narrow gap in r²SCAN+rVV10 of a compound of Sb, Te, Hg or Tl can be too wide as well as too narrow.", "With spin–orbit coupling a gap in r²SCAN+rVV10 is usually too narrow, so it needn't be nearer the real one than the gap without."], "values": {"sites": {"Tl": {"Vzz_1e21_V_per_m2": -5.75, "asymmetry": 0.02}, "Cd": {"Vzz_1e21_V_per_m2": -6.56, "asymmetry": 0.0}, "Sn": {"Vzz_1e21_V_per_m2": -3.62, "asymmetry": 0.0}, "S": {"Vzz_1e21_V_per_m2": 11.0, "asymmetry": 0.51, "Vzz_axis": "at 13° to its shortest bond (to Sn)", "isotope": "33S", "quadrupole_coupling_size_MHz": 18.4, "highest_NQR_line_MHz": 9.6}}}, "structure": {"cell": {"a": 7.781, "c": 6.697}, "sites": [["Tl", "4c", 0, 0.5, 0], ["Cd", "2a", 0, 0, 0], ["Sn", "2b", 0, 0, 0.5], ["S", "8i", 0.1687, 0.1687, 0.2688]], "relaxed_in": "r²SCAN+rVV10", "starting_structure": "a calculated one, made by putting other elements into a structure from the Materials Project or the Crystallography Open Database and relaxing it with the learned potential PET-OMat"}, "ground_state": {"method": "r²SCAN+rVV10", "program": "dft", "energy_above_hull_meV_per_atom": 7, "magnetic_order": "none"}, "notes_on_the_results": {"notes": ["By Löwdin's projections, S's p orbital along the axis of Vzz holds 1.37 electrons, and the two across it 1.69 each on average. These counts move charge from anions to cations, so they compare only between sites with like neighbours, and to about 0.03 electron. In our tests such counts followed large changes of a gradient, but not always those of about 10%."]}, "run_times": {"this_property": ["r²SCAN+rVV10 single point with electric field gradients (8 atoms, 192 k-points): 25 s on 4 vCPUs (Intel Xeon).", "r²SCAN+rVV10 single point (8 atoms, 192 k-points): 36 s on 4 vCPUs (Intel Xeon).", "Together these used 4.1 vCPU-minutes."]}}